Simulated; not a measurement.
{"material": "amorphous Zn₃₄In₃₀Zr₂₅Ga₁₁ oxide", "family": "amorphous oxide semiconductors", "design": {"base": "Zn", "second": "Ga", "second_percent": 11, "third": "Zr", "third_percent": 25, "fourth": "In", "fourth_percent": 30}, "nominal_atomic_percent": {"Ga": 4.48, "In": 12.22, "O": 59.27, "Zn": 13.85, "Zr": 10.18}, "method": "One cell of this glass, which learned potentials quenched from the melt and DFT then relaxed. One cell's values scatter about the glass's. Springs kept the hot anions from pairing. So fast a quench leaves more disorder than a real glass has, and the composition may really crystallise or unmix. VASP then calculated the cells in r²SCAN+rVV10 at one k-point, without spin. A cell counts as relaxed if no force is over 0.15 eV/Å. A learned potential proposes how the ions follow a strain or a field, and directions in which it slides are pinned. That can leave one cell's modulus a fifth too high. The moduli are Voigt's averages, an upper bound. Neighbours are counted within 1.32 times the cation's usual distance to its three nearest anions, and their means are over the cations. The mean bond length averages each kind of bond's median. The formation energy is from the elements' crystals and molecules, whose runs had their own cutoff and k-meshes, with no correction. The electrons' responses are plain r²SCAN's. ε∞ is from our DFT code, by perturbation theory on a 3×3×3 mesh, with the cells as VASP had relaxed them. The ions' part of κ is VASP's, with Born charges from a finite field at one k-point. The spectrum is VASP's, of independent electrons on a 3×3×3 mesh, with the empty bands raised by HSE06's shift. Tauc's line is fitted where α is 30,000 to 200,000 per cm, and no gap is given where it ends well below the cells' lowest transitions. The index is at 633 nm, from our DFT code's ε∞, with that spectrum's dispersion.", "check_against_measurements": {"summary": "Against measurements on dense films and bulk glasses of oxides and oxynitrides, this method's mean error, and its root-mean-square error in a change, were: density 1% low and 5% (45 cases); Young's modulus 18% low and 21% (29 cases); index 1% high and 3% (34 cases); dielectric constant κ 3% low and 37% (76 cases); Tauc gap 13% low and 23% (31 cases, and 1 with no value). Over amorphous materials of all sorts, they were 1% high and 2% for 50 bond lengths, and 1% high and 13% for 53 coordination numbers. No formation energy or thermal conductivity was compared. Those cases had ε∞ from VASP's finite field at one k-point, so the index and κ with our DFT code's ε∞ haven't been compared with measurements.", "properties": {"density": {"bar": "met", "least_change_taken_as_resolved": "12%"}, "Young's modulus": {"bar": "missed, with an error in a change of 21% (23% among films), against a bar of 11% and 64% for predicting no change", "least_change_taken_as_resolved": "26%"}, "refractive index": {"bar": "missed, with an error in a change of 4.1% among films, against a bar of 3.5% and 19% for predicting no change", "least_change_taken_as_resolved": "7%"}, "dielectric constant κ": {"bar": "missed, with an error in a change of 37% (45% among films), against a bar of 15% and 90% for predicting no change", "least_change_taken_as_resolved": "57%"}, "mean bond length": {"bar": "missed, with an error in a change of 2.7% among films, against a bar of 2% and 22% for predicting no change", "least_change_taken_as_resolved": "4%"}, "mean coordination number": {"bar": "missed, with an error in a change of 13% (15% among films), against a bar of 10% and 69% for predicting no change", "least_change_taken_as_resolved": "17%"}}}, "atoms_in_the_cell": {"Ga": 4, "In": 12, "O": 58, "Zn": 14, "Zr": 10}, "density_g_per_cm3": 5.886, "youngs_modulus_gpa": 105.899, "mean_coordination": 5.2, "mean_bond_length_angstrom": 2.08, "formation_energy_ev_per_atom": -2.279, "static_dielectric_constant": 16.753, "refractive_index": 2.086, "bulk_modulus_gpa": 113.594, "shear_modulus_gpa": 39.379, "electronic_dielectric_constant": 4.199, "hse06_gap_between_levels_at_gamma_ev": 3.534, "failures": [], "structure_from_the_learned_potential": {"cubic_cell_side_angstrom": 10.776, "positions_angstrom": {"Ga": [[3.679, 8.231, 6.601], [0.017, 5.849, 0.247], [4.336, 4.865, 6.323], [10.718, 4.068, 2.86]], "In": [[0.496, 7.912, 8.488], [6.585, 9.954, 5.751], [7.571, 1.622, 10.671], [5.173, 0.411, 8.631], [8.436, 10.04, 8.567], [1.438, 6.563, 5.216], [6.674, 3.966, 8.534], [8.282, 6.977, 8.685], [6.455, 6.734, 5.764], [6.801, 2.254, 5.921], [6.999, 4.584, 3.225], [9.547, 6.867, 3.254]], "O": [[8.123, 8.066, 2.366], [0.913, 2.228, 9.0], [10.342, 2.343, 3.487], [4.662, 6.676, 6.866], [5.307, 5.217, 4.64], [2.781, 9.341, 5.285], [5.46, 3.509, 6.889], [5.63, 4.914, 10.06], [3.939, 10.473, 10.256], [8.402, 10.45, 4.539], [2.592, 7.164, 3.55], [2.536, 9.375, 1.613], [5.758, 6.031, 2.27], [1.823, 4.133, 2.839], [8.089, 5.957, 4.722], [9.97, 6.554, 7.329], [8.984, 5.98, 10.487], [2.183, 2.108, 5.411], [2.848, 0.538, 3.332], [1.154, 1.076, 0.872], [4.394, 3.316, 2.764], [0.13, 7.08, 1.599], [8.005, 8.751, 6.9], [0.016, 3.721, 6.77], [5.142, 1.079, 1.453], [10.756, 4.082, 0.84], [5.766, 2.29, 9.644], [6.909, 3.382, 1.243], [6.75, 7.493, 10.002], [3.737, 7.321, 9.722], [3.554, 1.208, 7.538], [3.093, 4.34, 7.862], [8.458, 3.27, 9.551], [10.678, 9.764, 2.316], [2.084, 7.347, 7.114], [5.231, 8.466, 1.339], [0.436, 10.68, 4.578], [1.157, 9.328, 9.958], [10.556, 9.591, 7.588], [9.413, 0.823, 9.497], [5.865, 8.369, 4.672], [8.259, 0.705, 1.574], [9.338, 8.522, 9.817], [0.025, 8.101, 4.627], [9.806, 1.035, 6.59], [3.191, 2.506, 10.707], [10.638, 5.312, 4.524], [7.224, 2.649, 3.98], [6.819, 10.508, 9.879], [3.73, 5.226, 1.023], [7.392, 5.691, 7.374], [4.713, 9.701, 7.003], [1.051, 6.247, 9.608], [9.003, 4.889, 2.462], [8.304, 3.372, 6.911], [5.318, 0.831, 4.918], [6.951, 0.645, 7.278], [2.813, 4.932, 5.218]], "Zn": [[2.934, 8.798, 10.522], [8.534, 4.297, 0.557], [2.6, 2.528, 3.494], [2.787, 5.969, 8.783], [1.86, 3.738, 6.458], [0.031, 8.815, 0.677], [5.763, 1.741, 3.108], [2.886, 2.557, 8.718], [8.183, 7.739, 0.539], [5.71, 10.097, 0.614], [6.255, 7.937, 2.87], [1.272, 2.903, 0.204], [0.548, 0.394, 9.868], [0.225, 1.814, 5.261]], "Zr": [[4.89, 3.461, 0.608], [5.163, 6.712, 0.212], [9.297, 5.07, 6.214], [1.675, 9.289, 3.416], [9.51, 0.493, 2.981], [9.919, 9.675, 5.758], [3.675, 5.358, 3.084], [3.079, 0.553, 1.189], [9.812, 2.357, 8.085], [3.46, 0.467, 5.643]]}}, "structure_relaxed_by_dft": {"cubic_cell_side_angstrom": 10.757, "positions_angstrom": {"Ga": [[3.673, 8.217, 6.603], [0.013, 5.837, 0.247], [4.342, 4.849, 6.308], [10.693, 4.065, 2.857]], "In": [[0.495, 7.89, 8.473], [6.575, 9.937, 5.733], [7.555, 1.621, 10.662], [5.166, 0.408, 8.619], [8.425, 10.033, 8.555], [1.428, 6.534, 5.216], [6.656, 3.955, 8.514], [8.258, 6.979, 8.655], [6.452, 6.74, 5.767], [6.814, 2.231, 5.903], [6.983, 4.581, 3.225], [9.519, 6.87, 3.247]], "O": [[8.093, 8.062, 2.364], [0.93, 2.238, 8.988], [10.326, 2.333, 3.478], [4.663, 6.66, 6.865], [5.303, 5.226, 4.622], [2.777, 9.324, 5.284], [5.465, 3.486, 6.854], [5.615, 4.907, 10.037], [3.926, 10.47, 10.243], [8.388, 10.428, 4.534], [2.575, 7.157, 3.546], [2.531, 9.358, 1.609], [5.745, 6.007, 2.244], [1.822, 4.14, 2.828], [8.078, 5.969, 4.715], [9.954, 6.553, 7.313], [8.966, 5.976, 10.451], [2.182, 2.109, 5.4], [2.858, 0.547, 3.328], [1.134, 1.061, 0.877], [4.392, 3.315, 2.76], [0.127, 7.073, 1.601], [7.981, 8.713, 6.887], [0.03, 3.739, 6.78], [5.139, 1.083, 1.443], [10.717, 4.069, 0.843], [5.741, 2.29, 9.627], [6.895, 3.369, 1.24], [6.733, 7.493, 9.969], [3.738, 7.325, 9.676], [3.547, 1.202, 7.517], [3.121, 4.325, 7.861], [8.439, 3.261, 9.526], [10.65, 9.727, 2.313], [2.075, 7.328, 7.105], [5.206, 8.453, 1.333], [0.445, 10.654, 4.571], [1.158, 9.305, 9.926], [10.51, 9.572, 7.589], [9.408, 0.831, 9.492], [5.831, 8.358, 4.664], [8.211, 0.688, 1.585], [9.319, 8.516, 9.817], [0.025, 8.08, 4.621], [9.8, 1.026, 6.589], [3.179, 2.503, 10.709], [10.612, 5.292, 4.511], [7.24, 2.654, 3.971], [6.81, 10.491, 9.864], [3.709, 5.233, 1.01], [7.383, 5.666, 7.357], [4.72, 9.689, 6.997], [1.055, 6.22, 9.587], [8.97, 4.896, 2.457], [8.302, 3.358, 6.887], [5.324, 0.834, 4.905], [6.962, 0.635, 7.277], [2.807, 4.918, 5.214]], "Zn": [[2.933, 8.789, 10.499], [8.505, 4.301, 0.553], [2.598, 2.533, 3.488], [2.791, 5.947, 8.774], [1.876, 3.717, 6.476], [0.006, 8.806, 0.657], [5.782, 1.732, 3.096], [2.912, 2.543, 8.721], [8.146, 7.737, 0.537], [5.712, 10.084, 0.622], [6.222, 7.915, 2.866], [1.252, 2.893, 0.205], [0.558, 0.389, 9.841], [0.231, 1.808, 5.255]], "Zr": [[4.877, 3.459, 0.612], [5.147, 6.705, 0.201], [9.283, 5.061, 6.198], [1.672, 9.241, 3.41], [9.497, 0.485, 2.967], [9.903, 9.655, 5.747], [3.669, 5.36, 3.074], [3.068, 0.556, 1.2], [9.805, 2.361, 8.079], [3.456, 0.47, 5.624]]}}, "run_times": ["r²SCAN response to a field in our DFT code, 4 runs (98 to 103 atoms): 28 to 31 s each on one H100."]}